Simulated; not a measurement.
{"formula": "Sc3NiIr2", "space_group": "P4/mmm", "property": "Bader charges", "method": {"name": "r²SCAN, with Bader's analysis of the density", "program": "our DFT code", "known_error": "In our tests on over 100 crystals, our DFT code's and VASP's mean charges of an element differed by 0.01 e in the median, and by about 0.3 e at most, in perchlorates, where our DFT code's match a calculation with all the electrons."}, "notes": ["Sites are numbered by element in the order of the structure's list, and are given only where an element's atoms differ by 0.05 e or more.", "A Bader charge is not an oxidation state: in a salt it's usually smaller, and in an alloy it also counts how the atoms share the space.", "Our own script averages the atoms' charges, and gives any maximum of the density on a bond between two like atoms of a non-metal or metalloid to those atoms.", "Electrons between the atoms, as in an electride, count as an atom's unless the density has a maximum there.", "The values leave out spin–orbit coupling."], "caution": "The crystal's structure or ground state is in some doubt; see the notes after the results.", "structure": {"cell": {"a": 3.162, "c": 9.773}, "sites": [["Sc", "1a", 0, 0, 0], ["Sc", "2g", 0, 0, 0.3372], ["Ni", "1d", 0.5, 0.5, 0.5], ["Ir", "2h", 0.5, 0.5, 0.1705]], "relaxed_in": "r²SCAN", "starting_structure": "a calculated one from the Alexandria database"}, "values": {"mean_charges_e": {"Sc": 1.59, "Ni": -1.32, "Ir": -1.72}, "charges_of_unlike_sites_e": {"Sc1": 1.63, "Sc2": 1.57}, "mean_basin_volumes_Å3": {"Sc": 9.9, "Ni": 19.8, "Ir": 24.1}}, "ground_state": {"method": "r²SCAN", "program": "our DFT code", "energy_above_hull_meV_per_atom": 20, "magnetic_order": "none"}, "notes_on_the_results": {"notes": ["The remaining notes are on the crystal's structure and ground state.", "Another structure of this formula, one built by analogy with a form of Sc₃NiPt₂, in space group P-3m1, lies 18 meV per atom below the crystal."]}, "run_times": {"this_property": ["Our DFT code, r²SCAN single point with Bader charges (6 atoms, 968 k-points): 26 s on 4 vCPUs (Intel Xeon)."]}}